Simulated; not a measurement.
{"formula": "MoCr2Ge", "space_group": "P4_2/mmc", "property": "Bader charges", "method": {"name": "r²SCAN, with Bader's analysis of the density", "program": "our DFT code", "known_error": "In our tests on over 100 crystals, our DFT code's and VASP's mean charges of an element differed by 0.01 e in the median, and by about 0.3 e at most, in perchlorates, where our DFT code's match a calculation with all the electrons."}, "notes": ["A Bader charge is not an oxidation state: in a salt it's usually smaller, and in an alloy it also counts how the atoms share the space.", "Our own script averages the atoms' charges, and gives any maximum of the density on a bond between two like atoms of a non-metal or metalloid to those atoms.", "Electrons between the atoms, as in an electride, count as an atom's unless the density has a maximum there.", "The remaining notes are on the crystal's structure and ground state.", "r²SCAN puts the magnetic metals Cr, Fe and Co too low in energy beside many of their compounds, so one that has been made can seem unstable, most of all where that element is among its competing phases.", "r²SCAN can give a metal moments that are too large, or that the real one lacks, and can choose the wrong order."], "caution": "The crystal's structure or ground state is in some doubt; see the notes after the results.", "structure": {"cell": {"a": 4.756, "c": 4.91}, "sites": [["Mo", "2e", 0, 0, 0.25], ["Cr", "4k", 0.2548, 0.5, 0.5], ["Ge", "2c", 0, 0.5, 0]], "relaxed_in": "r²SCAN", "starting_structure": "a calculated one from the Open Quantum Materials Database"}, "values": {"mean_charges_e": {"Mo": 0.04, "Cr": 0.41, "Ge": -0.87}, "mean_basin_volumes_Å3": {"Mo": 15.5, "Cr": 11.8, "Ge": 16.6}}, "ground_state": {"method": "r²SCAN", "program": "our DFT code", "energy_above_hull_meV_per_atom": 76, "magnetic_order": "antiferromagnetic"}, "notes_on_the_results": {"notes": ["The remaining notes are on the crystal's structure and ground state.", "In its magnetic order, a distortion strains the crystal by up to 0.2%, which is averaged out in the structure that is given."]}, "run_times": {"this_property": ["Our DFT code, r²SCAN single point with Bader charges (8 atoms, 864 k-points, spin-polarised): 75 s on 16 vCPUs (Intel Xeon)."]}}